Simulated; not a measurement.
{"formula": "Mg5Ga4Al4", "space_group": "I4/m", "property": "electric field gradients and quadrupole couplings", "method": {"name": "r²SCAN", "program": "dft", "known_error": "In our tests on 74 crystals, 83 quadrupole couplings of various elements lay typically 10% from the measured ones, and within 25% four times in five, though small ones can be far off."}, "notes": ["The gradients are for atoms at rest. Vzz is the tensor's principal value of largest size. A coupling is the size of eQVzz/h, for the isotope's tabulated quadrupole moment Q (Stone, IAEA, INDC(NDS)-0833, 2021). A site's number counts its element's sites in the structure's order."], "caution": "Some of these results are doubtful; see the notes after them.", "structure": {"cell": {"a": 11.032, "c": 3.995}, "sites": [["Mg", "2a", 0, 0, 0], ["Mg", "8h", 0.2963, 0.3707, 0], ["Ga", "8h", 0.062, 0.2452, 0], ["Al", "8h", 0.1014, 0.5825, 0]], "relaxed_in": "r²SCAN", "starting_structure": "a calculated one from the Alexandria database"}, "values": {"sites": {"Mg1": {"Vzz_1e21_V_per_m2": 1.37, "asymmetry": 0.0, "isotope": "25Mg", "quadrupole_coupling_size_MHz": 6.59, "highest_NQR_line_MHz": 1.98}, "Mg2": {"Vzz_1e21_V_per_m2": 0.22, "asymmetry": 0.72, "isotope": "25Mg", "quadrupole_coupling_size_MHz": 1.07, "highest_NQR_line_MHz": 0.298}, "Ga": {"Vzz_1e21_V_per_m2": null}, "Al": {"Vzz_1e21_V_per_m2": 0.86, "asymmetry": 0.16, "Vzz_axis": "at right angles to c", "isotope": "27Al", "quadrupole_coupling_size_MHz": 3.06, "highest_NQR_line_MHz": 0.914}}}, "ground_state": {"method": "r²SCAN", "program": "dft", "energy_above_hull_meV_per_atom": 28, "magnetic_order": "none"}, "notes_on_the_results": {"notes": ["In 10²¹ V/m², Vzz comes out as +0.46 (asymmetry 0.00) at Ga. That isn't given as a value, since it changes much with the k-points.", "By Löwdin's projections, Al's p orbital along the axis of Vzz holds 0.77 electrons, and the two across it 0.73 each on average. These counts move charge from anions to cations, so they compare only between sites with like neighbours, and to about 0.03 electron. In our tests an imbalance of under 0.2 electron followed the gradient poorly.", "At Mg1 and Mg2, a coarser mesh of k-points may change the gradient by up to a quarter, or by 0.04 × 10²¹ V/m² where it is small."]}, "run_times": {"this_property": ["r²SCAN single point with electric field gradients, 2 runs (13 atoms): 6 s (375 k-points) and 12 s (768 k-points) on 16 vCPUs (AMD EPYC).", "r²SCAN single point (13 atoms, 375 k-points): 8 s on 16 vCPUs (AMD EPYC).", "Together these used 6.9 vCPU-minutes."]}}